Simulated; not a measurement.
{"what": "The passage of one Ti atom through graphene with a divacancy whose 4 rim atoms are replaced by O.", "series": ["Metals through graphene with a divacancy whose 4 rim atoms are replaced by O (the metal changes)", "Ti through openings in graphene (the opening changes)"], "method": "Plane-wave PAW DFT in our DFT code, with a smooth cutoff about 540 eV, Gaussian smearing of 0.05 eV, a dipole correction and a search for lower electronic states at each minimum and top. Structures, and every value that names no other method, are from r²SCAN+rVV10 on a shifted 2×2 k-mesh, at its own lattice constant. The values of HSE06+rVV10, rev-vdW-DF2, RPBE are single points at those structures, and not their own minima or saddles. HSE06's rVV10 has our DFT code's own fitted damping. RPBE has no dispersion. Each value under energies includes the change that r²SCAN+rVV10 gave on a shifted 4×4 k-mesh. The periodic cell is neutral, with one guest, and the sheet free-standing, with no substrate, metal film or field. Energies are static, with no zero-point or thermal terms, and with collinear spin and no spin–orbit coupling.", "search": "The learned potential PET-MAD-S 1.6 proposed the structures: it dropped the atom on up to ten spots of each face (or of one, where they're alike) and put it at 16 random places in the sheet, all within 2.5 Å of the defect's middle, and relaxed 13 ways through, of which 2 had their minima relaxed in DFT. The minima and tops given here were then relaxed in r²SCAN+rVV10, with every atom free and the cell fixed, the tops by a climbing elastic band. The atom was also dropped into the widest channel, and straight over the potential's best landing, in r²SCAN+rVV10 itself. The path is the lowest over all those hops, which may be joined through copies by symmetry. Hops that looked far lower than the highest weren't climbed. No path was tried on which the atom stays behind in place of one of the sheet's, so a lower route may exist.", "lab_check": "The barriers are unchecked, as we found no measured one for a metal's passage through a known opening. Against related measurements, mostly on supported sheets or bulk crystals, r²SCAN+rVV10 missed two of our marks. Taking a top under the free atom's energy plus 0.3 eV as passable, it gave 4 of 5 reported outcomes (3 of them inferred with DFT's help), but not the only one that was blocked, Au at bilayer silica. For K on graphene it gave a binding 46% (0.46 eV) stronger, and a height just over 7% lower, than those on graphite, against marks of 25% and 7%. It met our marks on 6 bond lengths in graphene's holes (1.2% off on average; 4 are EXAFS fits of N-doped carbon powders) and on adatoms' sites and magnetism (5 of 6 right, but not Co's site).", "known_errors": "The search can miss a lower path or minimum. A second one, with other random starts and twice the effort, moved 5 of 58 random cases' barriers by over 0.1 eV: one down by 0.4 eV (53%), and four up by 8 to 14%. Another learned potential led DFT to a barrier over 0.1 eV lower in 2 of 27 (by 4 to 5%), and to such a deeper minimum in 1 of 28 (by 7% of its binding). Cells about twice as large moved 10 barriers by 0.05 eV on average (1.5% of their mean, but 45% of the smallest), and their binding energies by up to 7%, though the cases that depend most on the k-mesh weren't among them. In 4 cases VASP, on the same structures, differed by up to 0.02 eV in the barrier (at most 8%) and up to 0.13 eV in the binding energy (29% of that one).", "definitions": "A minimum counts if the guest has pulled none of the sheet's atoms from its place and lies within 3.3 Å of the defect's axis, or else only where no other was found. A landing is the lowest such one that an atom dropped from that side relaxed into, which can lie within the sheet, or at which the proposed paths stopped at over 0.5 Å from the middle on that side, if the way from there has the same top. A barrier is the path's top over that landing, so it leaves out the energy to get away again afterwards. The binding energy is the free atom's and the empty sheet's, less that of the deepest minimum that counts, which needn't lie on the path. A height is over the sheet's middle plane, as that lies about the atom. The solid metal is hcp Ti.", "empty_sheet": {"cell": "C66O4", "unstrained_lattice_constant_A": 2.455, "faces_are_alike": true, "widest_straight_channel_radius_to_the_nuclei_A": 1.9, "buckling_A": 0.01, "cell_moment_muB": {"r²SCAN+rVV10": 0.0, "HSE06+rVV10": 0.0, "rev-vdW-DF2": 0.0, "RPBE": 0.0}, "work_function_of_the_upper_face_eV": 3.96, "about": "This is the lowest form that was found from starts near the plain cut. One whose atoms have hopped to other sites could be lower.", "largest_move_as_the_opening_relaxed_A": 0.1}, "free_atom_moment_muB": {"r²SCAN+rVV10": 4.0, "HSE06+rVV10": 2.0, "rev-vdW-DF2": 3.47, "RPBE": 3.67}, "outcome": "In r²SCAN+rVV10 the opening holds the atom 2.7 eV more tightly than the perfect sheet does, so getting away costs more than passing.", "energies": {"barrier_from_above_eV": {"r²SCAN+rVV10": 0.36, "HSE06+rVV10": 0.32, "rev-vdW-DF2": 0.38, "RPBE": 0.53}, "binding_energy_eV": {"r²SCAN+rVV10": 4.22, "HSE06+rVV10": 3.65, "rev-vdW-DF2": 4.52, "RPBE": 3.8}, "top_over_the_free_atom_eV": {"r²SCAN+rVV10": -1.95, "HSE06+rVV10": -1.91, "rev-vdW-DF2": -1.98, "RPBE": -0.81}, "top_over_the_deepest_minimum_eV": {"r²SCAN+rVV10": 2.27, "HSE06+rVV10": 1.74, "rev-vdW-DF2": 2.54, "RPBE": 2.99}, "deepest_minimum_over_the_solid_metal_eV": {"r²SCAN+rVV10": 0.65}, "top_over_the_solid_metal_eV": {"r²SCAN+rVV10": 2.93}, "deepest_minimum_over_an_adatom_on_the_perfect_sheet_eV": {"r²SCAN+rVV10": -2.72, "HSE06+rVV10": -2.31, "rev-vdW-DF2": -2.75, "RPBE": -2.67}, "top_over_an_adatom_on_the_perfect_sheet_eV": {"r²SCAN+rVV10": -0.45, "HSE06+rVV10": -0.57, "rev-vdW-DF2": -0.21, "RPBE": 0.32}}, "agreement": {"barrier_from_above": "The 4 functionals span 0.21 eV (58% of r²SCAN+rVV10's value), and agree on the sign.", "binding_energy": "The 4 functionals span 0.87 eV (21% of r²SCAN+rVV10's value), and agree on the sign.", "top_over_the_free_atom": "The 4 functionals span 1.17 eV (60% of r²SCAN+rVV10's value), and agree on the sign."}, "rates": {"about": "log₁₀ of the passages a second of an atom at the upper landing, by Arrhenius's law with an assumed, and not calculated, attempt frequency of 10¹³ per second. It leaves out getting away on the far side, and the atom's leaving by easier ways.", "at_100_C": {"r²SCAN+rVV10": 8.1, "HSE06+rVV10": 8.7, "rev-vdW-DF2": 7.9, "RPBE": 5.8, "spread_in_decades": 2.8}, "at_400_C": {"r²SCAN+rVV10": 10.3, "HSE06+rVV10": 10.6, "rev-vdW-DF2": 10.2, "RPBE": 9.0, "spread_in_decades": 1.6}}, "landing_from_above": {"height_A": 0.84, "nearest_neighbours_A": {"O": [2.04, 2.04, 2.04, 2.04]}, "guest_hirshfeld_moment_muB": 1.99, "guest_bader_charge_e": 1.4, "largest_move_of_a_sheet_atom_A": 0.32, "cell_moment_muB": {"r²SCAN+rVV10": 2.04, "HSE06+rVV10": 2.0, "rev-vdW-DF2": 2.22, "RPBE": 2.15}, "work_function_of_the_upper_face_eV": 3.32}, "deepest_minimum": {"height_A": -0.01, "nearest_neighbours_A": {"O": [1.9, 1.9], "C": [1.94, 1.95, 2.22]}, "guest_hirshfeld_moment_muB": 0.0, "guest_bader_charge_e": 1.94, "sheet_bonds_opened": ["C–O from 1.38 to 2.50 Å", "C–O from 1.38 to 2.50 Å"], "largest_move_of_a_sheet_atom_A": 1.35, "cell_moment_muB": {"r²SCAN+rVV10": 0.0, "HSE06+rVV10": 0.0, "rev-vdW-DF2": 0.0, "RPBE": 0.0}, "work_function_of_the_upper_face_eV": 4.26}, "top_of_the_path": {"height_A": 0.0, "nearest_neighbours_A": {"O": [1.97, 1.97, 1.97, 1.97]}, "guest_hirshfeld_moment_muB": 1.87, "guest_bader_charge_e": 1.43, "largest_move_of_a_sheet_atom_A": 0.29, "cell_moment_muB": {"r²SCAN+rVV10": 2.08, "HSE06+rVV10": 2.0, "rev-vdW-DF2": 2.26, "RPBE": 2.22}, "work_function_of_the_upper_face_eV": 3.5, "energy_of_bending_the_sheet_alone_eV": 0.85}, "lower_minimum_with_an_atom_of_the_sheet_out_of_its_place": {"under_the_deepest_that_counts_eV": 1.31, "height_A": -0.3, "from_the_axis_A": 0.98, "nearest_neighbours_A": {"O": [1.62, 2.13, 2.42], "C": [2.03, 2.16]}, "sheet_bonds_opened": ["C–O from 1.38 to 2.97 Å", "C–O from 1.38 to 2.94 Å"]}, "path": {"about": "From above to below, in r²SCAN+rVV10, without the finer mesh. Energies count from the landing from above, and the images' include the smearing's entropy.", "steps": [{"minimum_eV": 0.0, "height_A": 0.84, "nearest_neighbours_A": {"O": [2.04, 2.04, 2.04, 2.04]}}, {"hop": "climbed", "top_eV": 0.37, "images_height_A": [0.84, 0.78, 0.0, -0.79, -0.84], "images_eV": [0.0, 0.06, 0.37, 0.04, 0.0], "images_cell_moment_muB": [2.0, 2.1, 2.1, 2.1, 2.0]}, {"minimum_eV": 0.0, "height_A": -0.84, "nearest_neighbours_A": {"O": [2.04, 2.04, 2.04, 2.04]}}], "crosses_this_far_from_the_axis_A": 0.0, "higher_paths_tops_eV": [0.46, 0.46]}, "structures": {"about": "Cartesian positions in Å, from r²SCAN+rVV10, of the guest and of 24 of the sheet's atoms about its way.", "cell": [[14.728, 0.0, 0.0], [-7.364, 12.755, 0.0], [0.0, 0.0, 14.0]], "empty": ["C -1.78 2.49 0.00", "O -0.58 1.81 0.00", "C -1.82 3.88 0.00", "C 1.82 -3.88 0.00", "O 0.58 -1.81 0.00", "C 1.78 -2.49 0.00", "O 1.86 0.41 0.00", "C 3.04 -0.30 0.00", "C 0.63 2.48 0.00", "C 1.84 1.78 0.00", "C -0.59 4.62 0.00", "C 0.63 3.90 0.00", "C 2.98 -1.72 0.00", "C 4.27 0.37 0.00", "C 3.06 2.49 0.00", "C -4.27 -0.37 0.00", "C -4.30 -1.79 0.00", "C -3.06 -2.49 0.00", "C -3.04 0.30 0.00", "O -1.86 -0.41 0.00", "C -2.98 1.72 0.00", "C -0.63 -3.90 0.00", "C -1.84 -1.78 0.00", "C -0.63 -2.48 0.00"], "landing_from_above": ["Ti 0.00 0.00 0.99", "C -1.81 2.51 0.12", "O -0.53 1.85 0.31", "C -1.81 3.90 0.05", "C 1.81 -3.90 0.05", "O 0.53 -1.85 0.31", "C 1.81 -2.51 0.12", "O 1.87 0.47 0.30", "C 3.08 -0.32 0.12", "C 0.67 2.55 0.07", "C 1.87 1.85 0.06", "C -0.60 4.64 0.01", "C 0.63 3.94 -0.03", "C 2.98 -1.72 0.09", "C 4.29 0.38 0.05", "C 3.09 2.52 -0.03", "C -4.29 -0.38 0.05", "C -4.32 -1.79 0.01", "C -3.10 -2.52 -0.02", "C -3.08 0.31 0.12", "O -1.87 -0.47 0.31", "C -2.98 1.72 0.09", "C -0.63 -3.94 -0.02", "C -1.87 -1.85 0.07", "C -0.67 -2.55 0.07"], "deepest_minimum": ["Ti -1.26 0.72 -0.04", "C -1.96 2.52 0.20", "O -0.14 1.64 -1.26", "C -1.87 3.89 0.01", "C 1.83 -3.89 0.02", "O 0.61 -1.86 0.27", "C 1.80 -2.50 0.08", "O 1.92 0.40 -0.26", "C 3.07 -0.31 -0.06", "C 0.74 2.42 -0.62", "C 1.93 1.78 -0.26", "C -0.62 4.57 -0.16", "C 0.61 3.85 -0.32", "C 3.00 -1.73 0.01", "C 4.28 0.36 0.01", "C 3.10 2.50 -0.05", "C -4.31 -0.32 -0.06", "C -4.27 -1.75 0.13", "C -3.03 -2.45 0.30", "C -3.16 0.43 -0.28", "O -1.50 -0.68 1.22", "C -3.18 1.83 -0.04", "C -0.61 -3.93 0.08", "C -1.73 -1.84 0.60", "C -0.58 -2.56 0.28"], "top_of_the_path": ["Ti 0.00 0.00 0.00", "C -1.82 2.52 -0.10", "O -0.55 1.88 -0.28", "C -1.82 3.91 -0.10", "C 1.82 -3.91 0.10", "O 0.55 -1.88 0.28", "C 1.82 -2.52 0.10", "O 1.90 0.46 -0.28", "C 3.10 -0.32 -0.10", "C 0.68 2.57 -0.21", "C 1.88 1.87 -0.21", "C -0.61 4.64 -0.13", "C 0.64 3.96 -0.16", "C 2.98 -1.72 0.00", "C 4.30 0.38 -0.10", "C 3.11 2.53 -0.16", "C -4.30 -0.38 0.10", "C -4.33 -1.80 0.13", "C -3.11 -2.53 0.16", "C -3.10 0.32 0.10", "O -1.90 -0.46 0.28", "C -2.98 1.72 0.00", "C -0.64 -3.96 0.16", "C -1.88 -1.87 0.21", "C -0.68 -2.57 0.21"]}, "run_times": ["relaxation with r²SCAN+rVV10 in our DFT code (2 atoms): 4 s on 8 vCPUs (AMD EPYC).", "starting structures, relaxed by the learned potential PET-MAD-S 1.6 (70 atoms): 58 s on 4 vCPUs (AMD EPYC).", "r²SCAN+rVV10 relaxations in our DFT code, with searches for lower electronic states, 14 runs (70 to 71 atoms): 95 to 989 s each on 16 vCPUs (AMD EPYC, Intel Xeon).", "a search for resting places and paths, by the learned potential PET-MAD-S 1.6 (71 atoms): 1,150 s on 8 vCPUs (AMD EPYC).", "r²SCAN+rVV10 climbing elastic band in our DFT code, with a search for lower electronic states at its top, 8 runs (71 atoms): 480 to 3,115 s each on 16 vCPUs (AMD EPYC, Intel Xeon).", "single points in our DFT code, with searches for lower electronic states, by r²SCAN+rVV10, rev-vdW-DF2, RPBE, 5 runs (1 to 71 atoms): 371 to 767 s each on 16 vCPUs (AMD EPYC, Intel Xeon).", "HSE06+rVV10 single point in our DFT code, started from r²SCAN+rVV10's, with searches for lower electronic states, 5 runs (1 to 71 atoms): 25 to 40 s each on one H200.", "single points in our DFT code, with searches for lower electronic states, by r²SCAN+rVV10 (70 atoms): 85 s on 16 vCPUs (AMD EPYC).", "r²SCAN+rVV10 single points of the free atom in our DFT code, from 2 starts of its spin, with searches for lower electronic states (1 atoms): 177 s on 8 vCPUs (Intel Xeon).", "rev-vdW-DF2 single points of the free atom in our DFT code, from 2 starts of its spin, with searches for lower electronic states (1 atoms): 237 s on 8 vCPUs (Intel Xeon).", "RPBE single points of the free atom in our DFT code, from 2 starts of its spin, with searches for lower electronic states (1 atoms): 212 s on 8 vCPUs (Intel Xeon).", "HSE06+rVV10 single points of the free atom in our DFT code, from 2 starts of its spin, with searches for lower electronic states (1 atoms): 242 s on 8 vCPUs (AMD EPYC).", "r²SCAN+rVV10 relaxation of the solid metal in our DFT code (2 atoms): 27 s on 8 vCPUs (AMD EPYC)."]}